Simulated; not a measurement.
{"formula": "TaNiVS4", "space_group": "Imma", "property": "magnetic ground state among collinear orders", "method": {"name": "r²SCAN", "program": "dft", "known_error": "On metals of V to Ni other than oxides and halides in our tests, it told rightly whether a magnet has a net moment or is an antiferromagnet in 82 of 96, made strong magnets' net moments 14% too large on average, and gave moments to 13 of 22 that have no magnetic order. Its competing phases and elements may have used any of our builds. Put on one zero, their energies agreed within 0.13 meV per atom in nine of ten, but about one magnetic run in fifty ended in another state."}, "notes": ["The moments are spins alone, and a site's is that within a sphere whose radius is about 0.4 of its atom's shortest bond.", "A label such as S1 counts that element's sites, in the structure's order.", "The values with spin–orbit coupling rest on a further run, with no atom moved and the spins started along c. All the others leave it out.", "The polarisation is averaged over about 0.1 eV.", "Moments that are too large can reverse the polarisation's sign, as they do in iron.", "In our tests r²SCAN made most magnetic metals' net moments too large, a few by over half. A weak moment can be several times too large, and even a large one may not be real.", "Without a U, r²SCAN can turn an insulating sulfide or selenide with moments into a metal, as r²SCAN did GaV₄S₈ in our tests, though most such metals had no gap in HSE06 either."], "caution": "Some of these results are doubtful; see the notes after them.", "values": {"magnetic_order": "ferrimagnetic", "kind_of_order_is_decided_in_this_method": true, "net_moment_μB_per_formula_unit": 1.7, "magnetisation_T": 0.16, "site_moments_μB": {"Ni": -0.61, "Ta": 0.13, "V": 1.9, "S1": -0.03, "S2": -0.05}, "spin_polarisation_at_fermi_level_percent": 36, "with_spin_orbit": {"sizes_of_spin_moments_μB": {"Ni": 0.61, "V": 1.9}, "net_spin_moment_μB_per_formula_unit": 1.7}, "without_it_on_the_same_k_points": {"sizes_of_spin_moments_μB": {"Ni": 0.61, "V": 1.9}, "net_spin_moment_μB_per_formula_unit": 1.7}, "list_of_orders": [{"order": "parallel spins on V with Ni opposed", "energy_meV_per_magnetic_atom": 0}, {"order": "spins opposed in none of the V–V pairs at 3.60 Å, 1/4 at 5.94 Å and half at 6.98 Å", "energy_meV_per_magnetic_atom": 16.9}, {"order": "spins opposed in half of the V–V pairs at 3.60 Å, half at 5.94 Å and none at 6.98 Å", "energy_meV_per_magnetic_atom": 28}, {"order": "spins opposed in none of the V–V pairs at 3.60 Å, all at 5.94 Å and none at 6.98 Å", "energy_meV_per_magnetic_atom": 28}, {"order": "spins opposed in all of the V–V pairs at 3.60 Å, none at 5.94 Å and none at 6.98 Å", "energy_meV_per_magnetic_atom": 40}]}, "structure": {"cell": {"a": 6.981, "b": 7.204, "c": 9.62}, "sites": [["Ni", "4e", 0, 0.25, 0.6234], ["Ta", "4c", 0.25, 0.25, 0.25], ["V", "4a", 0, 0, 0], ["S", "8h", 0, -0.0059, 0.7461], ["S", "8i", 0.2359, 0.25, 0.9963]], "relaxed_in": "r²SCAN", "starting_structure": "a calculated one from the Alexandria database"}, "ground_state": {"method": "r²SCAN", "program": "dft", "energy_above_hull_meV_per_atom": 56}, "notes_on_the_results": {"notes": ["By their coarse meshes of k-points, the list's energies can be several meV off.", "Spins are parallel out to 3.60 Å, and opposed in all of the Ni–V pairs at 4.05 Å and in all at 4.10 Å.", "This is the lowest state found from 25 collinear starts. The list's distances and energies, per Ni or V atom, are from rougher runs with fewer k-points, on the structure relaxed from parallel spins. With the two compared states relaxed and with the full k-points, the best other state of short period whose large spins aren't parallel (spins opposed in none of the pairs at 3.60 Å, all at 5.94 Å and none at 6.98 Å) lies 23 meV per Ni or V atom higher. An order that turns over less often, as with two layers up and two down, or unevenly, as with one spin in four, lies closer to parallel spins, at +8.2 meV per Ni or V atom with the full k-points, but isn't counted as the best other state. The list leaves out further states, from +32 up."]}}